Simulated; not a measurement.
{"material": "amorphous Ge₃₁As₁₉Se₅₀", "family": "selector and phase-change alloys", "design": {"base": "Se", "second": "As", "second_percent": 19, "third": "Ge", "third_percent": 31, "fourth": null, "fourth_percent": 0}, "nominal_atomic_percent": {"As": 19.0, "Ge": 31.0, "Se": 50.0}, "method": "A learned potential (a NEP) cooled 6 melts of about 100 atoms (starting temperature 1200 K) at 0.7 K/ps, under 0.3 GPa, and another, PET-MAD, annealed them. r²SCAN+rVV10 then relaxed each glass's atoms and volume at 0 K. The melts were cooled under a load, which was chosen to bring six trial glasses near their measured densities. So fast a quench leaves more disorder than a real glass has, and the composition may really crystallise or unmix. VASP then calculated the cells in r²SCAN+rVV10 at one k-point, without spin. A cell counts as relaxed if no force is over 0.15 eV/Å. A learned potential proposes how the ions follow a strain or a field, and directions in which it slides are pinned. That can leave one cell's modulus a fifth too high. The moduli are Voigt's averages, an upper bound. Neighbours are counted within 0.4 Å of the sum of their covalent radii but not across four-membered rings, and their means are over the atoms. The mean bond length averages each kind of bond's median. The formation energy is from the elements' crystals and molecules, whose runs had their own cutoff and k-meshes, with no correction. The electrons' responses are plain r²SCAN's. The spectrum is of independent electrons on a finer mesh, with the empty bands raised by HSE06's shift. Tauc's line is fitted where α is 100,000 to 400,000 per cm. The index is at 1550 nm, from that spectrum alone. The index leaves out the defects' absorption, below the Tauc gap or under 0.25 eV in r²SCAN. A nearly gapless cell's index can be a fifth from the others'.", "check_against_measurements": {"summary": "Against measurements on chalcogenide films and glasses, this method's mean error, and its root-mean-square error in a change, were: density 3% low and 4% (32 cases, and 1 with no value); Young's modulus 14% low and 20% (32 cases); index 7% high and 11% (18 cases); dielectric constant κ 4% high and 24% (8 cases, and 2 with no value); Tauc gap 22% low and 29% (27 cases). Over amorphous materials of all sorts, they were 1% high and 2% for 50 bond lengths, and 1% high and 13% for 53 coordination numbers. Between like materials the Tauc gap did no better than predicting no change. There were too few cases to judge dielectric constant κ. No formation energy or thermal conductivity was compared.", "properties": {"density": {"bar": "met", "least_change_taken_as_resolved": "10%"}, "Young's modulus": {"bar": "missed, with an error in a change of 20%, against a bar of 13% and 44% for predicting no change", "least_change_taken_as_resolved": "22%"}, "refractive index": {"bar": "missed, with an error in a change of 11%, against a bar of 3.5% and 22% for predicting no change", "least_change_taken_as_resolved": "13%"}, "mean bond length": {"bar": "missed, with an error in a change of 2.7% among films, against a bar of 2% and 22% for predicting no change", "least_change_taken_as_resolved": "4%"}, "mean coordination number": {"bar": "missed, with an error in a change of 13% (15% among films), against a bar of 10% and 69% for predicting no change", "least_change_taken_as_resolved": "17%"}}, "failed": {"Tauc gap, between like materials": "an error in a change of 29%, against a bar of 9% and 24% for predicting no change"}}, "remarks": ["Tauc's line is fitted to the cells' mean r²SCAN spectrum of independent electrons, raised by that much, where α is 100,000 to 400,000 cm⁻¹."], "density_g_per_cm3": {"mean": 4.528, "standard_error": 0.034, "cells": 6}, "youngs_modulus_gpa": {"mean": 23.718, "standard_error": 1.13, "cells": 6}, "refractive_index": {"mean": 3.092, "standard_error": 0.068, "cells": 4}, "static_dielectric_constant": {"mean": 12.986, "standard_error": 0.82, "cells": 4}, "tauc_gap_ev": {"mean": 1.109, "standard_error": 0.086, "cells": 4}, "mean_coordination": {"mean": 2.793, "standard_error": 0.006, "cells": 6}, "mean_bond_length_angstrom": {"mean": 2.425, "standard_error": 0.004, "cells": 6}, "formation_energy_ev_per_atom": {"mean": -0.11, "standard_error": 0.003, "cells": 6}, "reuss_lower_bound_on_youngs_modulus_gpa": 21.597, "neighbours": {"As": {"As": {"number": 1.105, "median_distance_angstrom": 2.497}, "Ge": {"number": 0.974, "median_distance_angstrom": 2.488}, "Se": {"number": 0.939, "median_distance_angstrom": 2.415}}, "Ge": {"As": {"number": 0.597, "median_distance_angstrom": 2.488}, "Ge": {"number": 0.269, "median_distance_angstrom": 2.532}, "Se": {"number": 2.86, "median_distance_angstrom": 2.401}}, "Se": {"As": {"number": 0.357, "median_distance_angstrom": 2.415}, "Ge": {"number": 1.773, "median_distance_angstrom": 2.401}}}, "spectrum": {"note": "Near and below the gap it includes the defect states that so fast a quench leaves.", "photon_energy_ev": [0.1, 0.6, 1.1, 1.6, 2.1, 2.6, 3.1, 3.6, 4.1], "epsilon_2": [0.0, 0.007, 0.949, 2.116, 4.249, 6.302, 7.654, 8.791, 9.727]}, "notes_on_the_results": {"remarks": ["HSE06's highest filled and lowest empty levels at Γ, which may be a defect's, lie 0.94, 1.17, 0.79, 1.29 eV apart in the cells. It puts the six levels on each side of the gap 0.42 eV further apart, on average, than r²SCAN does.", "The cells' own indices are 3.078, 2.921, 3.251, 3.109, and those cells' mean density is 4.550 g/cm³."]}, "run_times": ["melt and quench on a learned NEP in LAMMPS, and an anneal on PET-MAD-S 1.6, 6 runs (96 to 104 atoms): 944 to 1,083 s each on 4 vCPUs (AMD EPYC).", "r²SCAN+rVV10 relaxation in VASP, 6 runs (96 to 104 atoms): 519 to 1,645 s each on 16 vCPUs (AMD EPYC, Intel Xeon).", "r²SCAN response to a field in VASP, 4 runs (96 to 104 atoms): 1,983 to 3,139 s each on 16 vCPUs (AMD EPYC).", "r²SCAN+rVV10 force constants in VASP, 4 runs (96 to 104 atoms): 360 to 1,932 s each on 16 vCPUs (AMD EPYC, Intel Xeon).", "r²SCAN+rVV10 elastic constants in VASP, 6 runs (96 to 104 atoms): 647 to 1,002 s each on 16 vCPUs (AMD EPYC, Intel Xeon).", "HSE06 levels in VASP, 4 runs (96 to 104 atoms): 138 to 242 s each on 16 vCPUs (AMD EPYC, Intel Xeon).", "r²SCAN optical spectrum in VASP, 4 runs (96 to 104 atoms): 487 to 743 s each on 16 vCPUs (AMD EPYC, Intel Xeon)."]}